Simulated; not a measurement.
{"step": "Zr(CH3CH(CH2)CH3)Cl3* → ZrCl3* + CH3CH(CH2)CH3*", "abbreviations": {"CH3CH(CH2)CH3": "isobutyl, C4H9"}, "face": "D0₂₃-ZrAl₃(110)", "about": "Part of a network of reactions for the thermal atomic layer deposition of ZrAl3 on itself. The slab was cut from the crystal at rev-vdW-DF2's lattice (a = 4.007, c = 17.296 Å), and is 8.6 Å thick, with its lowest 57% of atoms held and Al outermost. In rev-vdW-DF2 it had the lowest surface energy of 26 endings of 5 low-index faces that aren't polar, each in its smallest cell, at chemical potentials midway between those of the film's equilibria with its two neighbouring solids. In rev-vdW-DF2's tests of this slab with Cl, CO and an adatom, a finer k-mesh than the energies' moved an energy of adsorption by up to 0.03 eV (1.9%), a wider cell (where the site was the same) by 0.01 eV (0.7%), and more held layers by 0.05 eV (3.6%), where the percentages are of those energies' mean size. The film is taken to be this form of the crystal, though it may grow in another, or be amorphous.", "method": "Plane-wave PAW DFT in our DFT code. rev-vdW-DF2 made the structures and vibrations, from starts that learned potentials proposed, and r²SCAN+rVV10, optB88-vdW and RPBE are single points on those structures. optB88-vdW is close kin to rev-vdW-DF2, so their agreement shows little, and RPBE has no dispersion, so it binds large fragments too weakly. A star marks what is adsorbed. Each fragment is alone in its cell on a clean face, where a film that grows is crowded and rough. Energies are electronic, with no zero-point energy unless they say so. The slab is Al66Zr18, with its lowest 48 atoms held, in a cell of 1.47 nm² by 27.5 Å, with a dipole correction. Its k-mesh is 2×2 shifted for structures and 3×3 shifted for energies, which are extrapolated from a Gaussian smearing of 0.2 eV. Each energy had a search for lower electronic states. rev-vdW-DF2's also tested for a magnet, and the other methods have spin only where it found one. Wavenumbers are with the slab held still, so by the reduced mass the stretch of a bond to one of its atoms is too low, by up to about half where that atom is much the lighter. Reactants and products are each at their lowest found, and apart, from runs that aren't among those timed here. Atoms count as bonded within 1.22 times the sum of their covalent radii plus 0.1 Å, and hollows of different stacking aren't told apart.", "search": "The learned potential PET-MAD began 18 scans and 40 guesses with the bonds half made, and refined the lowest, which it also tried at 24 other places. Another learned potential climbed from 32 copies of the lowest tops. DFT tried 2 of the lowest paths, and a lower one may exist. Moves between sites and conformers are taken to be faster than the step. One calculator jumped between all these structures, which is the likely cause of any warning on its trajectory's energy.", "known_errors": ["Against 15 barriers of small molecules on Ru, Rh, Ir and NiAl, derived from measurements (three are those of functionals that match molecular beams, one of them RPBE), the mean absolute error was 0.41 eV (46% of the mean size) in rev-vdW-DF2, 0.50 (55%) in r²SCAN+rVV10, 0.35 (39%) in optB88-vdW and 0.16 (18%) in RPBE. On average rev-vdW-DF2 put the 7 from the gas 0.56 eV (77%) too low, the 5 splittings on the surface 0.29 eV (31%) too low and the 3 recombinations 0.28 eV (22%) too high. In rev-vdW-DF2, 29 differences between them of over 0.2 eV (0.87 on average) were 58% off, and 86% had the right sign. So rev-vdW-DF2 missed our pass mark (0.2 eV and 25%, with differences under 50% off and 85% right in sign). RPBE met it. Trends between faces are barely tested. No measured case had a halogen, a precursor or a large ligand, or was on Mo or a silicide.", "In all 26 whole reactions that were checked against tabulated enthalpies (of metal halides, carbonyls and RuO₄), all four methods put the way from the gaseous precursor to the film too far uphill, by a mean 1.6 to 1.9 eV a molecule (47% to 57% of the mean size). Their spread doesn't show this error, and how it's shared among the steps is unknown.", "A random 162 steps were searched again on PET-MAD alone, about three times as hard and from another seed. In rev-vdW-DF2 its top was over 0.1 eV lower (about 14% of a typical barrier) in 24, and that much higher in 11. Only 10 of the lower ones were converged saddles that lead to the products, and those were at most 0.5 eV lower.", "As a test of the program alone, VASP made r²SCAN+rVV10 single points on the same structures for 1099 steps of smaller fragments without spin. Its barriers differed from our DFT code's by a mean 0.004 eV (0.6% of their mean size), and by at most 0.03."], "outcome": "The top is a saddle that was converged on DFT's forces, with a negative curvature along its mode. DFT relaxations from its two sides gave the structures before and after it. Those could stop at 0.05 eV/Å, so either may be a shelf and no true minimum.", "top_above_the_reactants_eV": {"rev-vdW-DF2": 0.56, "r²SCAN+rVV10": 0.61, "optB88-vdW": 0.56, "RPBE": 0.39, "range": "0.22 eV, 42% of their mean size (0.05 eV without RPBE)"}, "reaction_energy_eV": {"rev-vdW-DF2": 0.39, "r²SCAN+rVV10": 0.5, "optB88-vdW": 0.37, "RPBE": 0.06, "range": "0.44 eV, 133% of their mean size (0.13 eV without RPBE)", "signs": "agree"}, "rates": {"about": "By transition-state theory, at kT/h over the highest in free energy of the top and the two sides, with no tunnelling, diffusion or count of equivalent paths. Where two fragments meet, a constant is per site, and is to be multiplied by both coverages. The adsorbate's atoms vibrate harmonically on a rigid slab, with imaginary modes and those under 50 cm⁻¹ raised to that, which understates the entropy of what is loosely bound.", "°C": [200, 300, 400], "forward": {"rev-vdW-DF2_zero_point_change_to_the_top_eV": -0.05, "rev-vdW-DF2_prefactor_over_the_top_at_300_°C_per_s": "7.3e+13", "log10_rate_constant_per_s": {"rev-vdW-DF2": [8.4, 9.4, 10.1], "r²SCAN+rVV10": [7.9, 9.0, 9.7], "optB88-vdW": [8.3, 9.4, 10.1], "RPBE": [10.1, 10.8, 11.3], "range": [2.2, 1.8, 1.6], "range_without_RPBE": [0.5, 0.4, 0.4]}}, "backward": {"rev-vdW-DF2_zero_point_change_to_the_top_eV": -0.02, "rev-vdW-DF2_prefactor_over_the_top_at_300_°C_per_s": "4.4e+12", "log10_rate_constant_per_s": {"rev-vdW-DF2": [11.0, 11.3, 11.5], "r²SCAN+rVV10": [11.7, 11.9, 12.0], "optB88-vdW": [10.8, 11.2, 11.4], "RPBE": [9.2, 9.9, 10.3], "range": [2.5, 2.0, 1.7], "range_without_RPBE": [0.9, 0.7, 0.6]}}}, "in_rev-vdW-DF2": {"apart": {"Zr(CH3CH(CH2)CH3)Cl3*": "Zr to 4 Al and 1 Zr; C to 1 Al; Cl to 1 Al (×3)", "ZrCl3*": "Zr to 4 Al and 1 Zr; Cl to 1 Al (×3)", "CH3CH(CH2)CH3*": "C to 1 Al"}, "along_the_path": {"before": {"eV_against_the_top_on_the_structures_mesh": -0.57, "parting_Zr1–C2_Å": 2.49, "bonded": "Zr to 4 Al and 1 Zr; C to 1 Al; Cl to 1 Al (×3)"}, "top": {"eV_against_the_top_on_the_structures_mesh": 0.0, "parting_Zr1–C2_Å": 4.04, "bonded": "Zr to 4 Al and 1 Zr; C to 2 Al; Cl to 1 Al (×2)"}, "after": {"eV_against_the_top_on_the_structures_mesh": -0.05, "parting_Zr1–C2_Å": 4.28, "bonded": "Zr to 4 Al and 1 Zr; C to 1 Al; Cl to 1 Al (×2)"}}, "at_the_top": {"bonds_to_the_slab_Å": {"Zr1–Zr(s)": [3.03], "Zr1–Al(s)": [3.04, 3.16, 3.17, 3.38], "C2–Al(s)": [2.22, 2.24], "Cl16–Al(s)": [2.51], "Cl17–Al(s)": [2.56]}, "own_bonds_Å": {"C2–C5": 1.54, "C5–C7": 1.53, "C5–C11": 1.53, "Zr1–Cl15": 2.38, "Zr1–Cl16": 2.48, "Zr1–Cl17": 2.44}, "bader_charge_e": -1.44, "bader_charges_e": {"Zr1": 1.51, "C2": -0.87, "C5": 0.07, "C7": 0.02, "C11": 0.02, "Cl15": -0.64, "Cl16": -0.74, "Cl17": -0.72}, "work_function_eV": {"clean": 4.21, "with_it": 4.13}, "d_band_centre_of_the_bonded_atoms_when_clean_eV": 1.24, "largest_move_of_a_slab_atom_Å": 0.2, "wavenumbers_cm-1": "44i 39 46 52 55 70 73 84 96 109 117 123 146 151 206 243 255 285 305 311 349 377 408 503 801 898 930 940 968 1038 1124 1151 1156 1286 1295 1335 1346 1367 1428 1435 1445 1451 2808 2836 2845 2917 2920 2983 2984 2992 2996", "structure_Å": "Zr1 0.00 0.00 1.62; C2 0.21 4.04 1.74; H3 1.27 4.14 2.09; H4 0.02 3.04 2.19; C5 -0.70 5.09 2.40; H6 -1.14 5.72 1.60; C7 0.10 6.02 3.32; H8 0.91 6.52 2.76; H9 -0.54 6.80 3.75; H10 0.56 5.45 4.14; C11 -1.86 4.43 3.15; H12 -2.45 3.78 2.49; H13 -1.48 3.82 3.99; H14 -2.54 5.19 3.57; Cl15 1.89 1.02 2.63; Cl16 -2.22 0.59 2.54; Cl17 0.22 -2.34 2.28; Zr(s) -0.14 0.35 -1.39; Al(s) -0.66 2.90 0.01; Al(s) -2.62 0.86 0.07; Al(s) 2.51 -0.20 -0.31; Al(s) 0.47 -2.35 -0.26; Al(s) 1.31 4.85 -0.01"}}, "run_times": ["a search for a fragment's poses with the learned potential PET-MAD (101 atoms): 701 s on 16 vCPUs (AMD EPYC).", "a search for a step's saddles with the learned potential PET-MAD (101 atoms): 2,485 s on 16 vCPUs (AMD EPYC).", "rev-vdW-DF2 search for a saddle and its ends in our DFT code, with the learned potential PET-MAD choosing the steps, 2 runs (101 atoms): 845 to 1,833 s each on 16 vCPUs (Intel Xeon).", "rev-vdW-DF2 relaxation of a slab in our DFT code (84 atoms): 34 s on 16 vCPUs (Intel Xeon).", "rev-vdW-DF2 single point on a slab in our DFT code, with a search for lower electronic states, 3 runs (84 to 101 atoms): 20 to 343 s each on 16 vCPUs (AMD EPYC).", "r²SCAN+rVV10 single point on a slab in our DFT code, with a search for lower electronic states, 2 runs (84 to 101 atoms): 112 to 189 s each on 16 vCPUs (AMD EPYC).", "optB88-vdW single point on a slab in our DFT code, with a search for lower electronic states, 2 runs (84 to 101 atoms): 71 to 74 s each on 16 vCPUs (AMD EPYC, Intel Xeon).", "RPBE single point on a slab in our DFT code, with a search for lower electronic states, 2 runs (84 to 101 atoms): 30 to 42 s each on 16 vCPUs (AMD EPYC).", "searches for saddles and their ends with a learned potential, and not DFT (101 atoms): 26 s on one shared H100.", "rev-vdW-DF2 force constants of an adsorbate by finite differences in our DFT code, 3 runs (101 atoms): 455 to 1,011 s each on 16 vCPUs (AMD EPYC, Intel Xeon)."]}